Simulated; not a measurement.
{"title": "Zn(CH₃)₂(g) + H* → ZnCH₃* + CH₄(g), at a surface P atom on H-covered GaP(001)-2×2", "sort": "exchange with a surface group", "process": "epitaxy on GaP from the vapour, or its doping, pretreatment or contamination", "equation": "Zn(CH₃)₂(g) + H* → ZnCH₃* + CH₄(g)", "surface": "H-covered GaP(001)-2×2: rows of P dimers. One atom of each dimer bears H. The site is a surface P atom. In the equation, * marks a group on the surface.", "molecules": ["dimethylzinc"], "series": [{"series": "exchange with a surface group, as the crystal changes (reaction: Zn(CH₃)₂(g) + H* → ZnCH₃* + CH₄(g); face: (001)-2×2; cover of the other sites: H; at a surface P atom)", "what_changes": "the crystal", "here": "GaP"}, {"series": "exchange with a surface group, as the reaction changes (crystal: GaP; face: (001)-2×2; cover of the other sites: H; at a surface P atom)", "what_changes": "the reaction", "here": "Zn(CH₃)₂(g) + H* → ZnCH₃* + CH₄(g)"}], "method": {"slab": "The slab has 7 atomic layers, and was built at the bulk's r²SCAN+rVV10 lattice constants. Its lowest two layers are held, as is the underside's ending of H on three dangling bonds in four. The top's reconstruction and cover were chosen, and weren't tested against others. For this record DFT relaxed all but the 28 held atoms of the slab's 72 (Ga₂₄P₃₂H₁₆), in a periodic cell of 10.87 by 10.87 Å at 90° (1.18 nm²) that is 25 Å high.", "dft": "Plane-wave PAW DFT in our DFT code, with a cutoff of 510 eV (around which the plane waves fade out), a 2×2 mesh of k-points shifted from Γ by 0.5 and 0.5 of a step, Gaussian smearing of 0.02 eV and a dipole correction. Each gas is one molecule in a box, at the same cutoff. Structures were converged on r²SCAN+rVV10's own forces, to 0.03 eV/Å unless a doubt says otherwise, by our optimiser, in which a learned potential only chooses the next point. Each energy is then a single point with a search for lower electronic states, magnetic ones included. The values in HSE06-D3(BJ), rev-vdW-DF2, RPBE and ωB97M-V are such single points on r²SCAN+rVV10's structures, and not those methods' own minima or saddles. RPBE has no dispersion term, so can put a state that dispersion binds, as it does a large adsorbed molecule, far too high.", "search": "Paths were searched with the potential PET-MAD (PET-MAD-S 1.6, learned from r²SCAN without spin), with D3(BJ) added. From 1 choice of reacting atoms it relaxed 112 poses with the bonds half made, tried to climb from 16 of them to saddles, and drove the bonds from 10 other starts, and found 10 paths, repeats included. One of the lowest paths was then tried in DFT. Each saddle has a negative curvature in DFT, and was followed down on both sides. A lower path, or another reaction altogether, may exist. Any barrier between the gas and the path's start wasn't searched for in DFT.", "zero_point_terms": "They are harmonic, from the vibrations of 14 atoms at and around the reacting bonds, with all the others held. Each is for r²SCAN+rVV10's own states, and needn't suit a method whose value is between others.", "warnings": "The optimiser's points go through the program's interface for dynamics, which can warn of a trajectory's energy whenever the search jumps to an unrelated structure. A real change of electronic state at a given structure shows against its single point, and is then listed as a doubt."}, "known_errors": ["This sort of step hasn't been checked against measurements. Where 17 of our saddles' energies from the gas were set against experiments, mostly for small molecules on silicon and metals, r²SCAN+rVV10 was off by 0.38 eV on average (70% of their mean size), and too low in 16. On the same structures the error was 0.30 eV (55%) in rev-vdW-DF2, 0.28 eV (51%) in RPBE.", "In 94 random steps of this kind, a second search with two to four times the tries found a path more than 0.1 eV lower, or one with no barrier, in 6, where barriers averaged 1.0 eV. Six slower ones hadn't ended, and neither search can find a mechanism that wasn't among its routes.", "On our structures, mostly of non-metals, VASP's single points repeated 133 of r²SCAN+rVV10's barriers to 0.008 eV on average (1% of their mean size), and 159 reaction energies to 0.012 eV (1%). A finer k-mesh moved such values by under 0.01 eV on average (under 1%), and by 0.17 eV at most.", "Energies are electronic ones, extrapolated to no smearing, with no zero-point, thermal or entropy terms and no spin–orbit coupling. They hold for this slab and coverage, and the slab's size wasn't varied for this case."], "reacting_bonds": {"site_and_mechanism": "the molecule's C atom bonds to the surface group's H atom, and the rest of the molecule stays on the surface", "bonds_to_form": ["C74–H71"], "bonds_to_break": ["Zn73–C74", "P4–H71"], "pairs_that_the_search_drew_together": ["Zn73–P4"]}, "outcome": "One saddle was found on the path.", "values": [{"quantity": "barrier", "definition": "The energy of the saddle less that of the path's start.", "eV": {"r²SCAN+rVV10": 0.93, "HSE06-D3(BJ)": 0.98, "rev-vdW-DF2": 0.94, "RPBE": 0.9, "ωB97M-V": 1.29}, "agreement": "The slab's 4 methods with dispersion span 0.36 eV, or 39% of r²SCAN+rVV10's value.", "zero_point_term_to_add_eV": {"r²SCAN+rVV10": -0.07}}, {"quantity": "saddle's energy from the gas", "definition": "The energy of the saddle less that of the reactants apart. It's negative where the saddle lies below the gas's level.", "eV": {"r²SCAN+rVV10": 0.39, "HSE06-D3(BJ)": 0.35, "rev-vdW-DF2": 0.56, "RPBE": 1.27, "ωB97M-V": 0.76}, "agreement": "The slab's 4 methods with dispersion agree on the sign, and span 0.41 eV, or 105% of r²SCAN+rVV10's value. RPBE, without dispersion, has the same sign as r²SCAN+rVV10.", "zero_point_term_to_add_eV": {"r²SCAN+rVV10": -0.05}}, {"quantity": "reverse barrier", "definition": "The energy of the saddle less that of the path's end.", "eV": {"r²SCAN+rVV10": 1.71, "HSE06-D3(BJ)": 1.8, "rev-vdW-DF2": 1.78, "RPBE": 2.14, "ωB97M-V": 2.04}, "agreement": "The slab's 4 methods with dispersion span 0.33 eV, or 19% of r²SCAN+rVV10's value.", "zero_point_term_to_add_eV": {"r²SCAN+rVV10": -0.15}}, {"quantity": "largest rise", "definition": "Each method's own largest rise from one state to a later one, between the reactants and the products, among the states that it calculated. In r²SCAN+rVV10 it's from the path's start to the saddle.", "eV": {"r²SCAN+rVV10": 0.93, "HSE06-D3(BJ)": 0.98, "rev-vdW-DF2": 0.94, "RPBE": 1.27, "ωB97M-V": 1.29}, "agreement": "The slab's 4 methods with dispersion span 0.36 eV, or 39% of r²SCAN+rVV10's value.", "zero_point_term_to_add_eV": {"r²SCAN+rVV10": -0.07}}, {"quantity": "adsorption energy", "definition": "The energy of the path's start less that of the reactants apart. It's negative where the gas binds, before it reacts. Only places near the reacting sites were searched.", "eV": {"r²SCAN+rVV10": -0.53, "HSE06-D3(BJ)": -0.63, "rev-vdW-DF2": -0.38, "RPBE": 0.37, "ωB97M-V": -0.53}, "agreement": "The slab's 4 methods with dispersion agree on the sign, and span 0.25 eV, or 47% of r²SCAN+rVV10's value. RPBE, without dispersion, has the opposite sign to r²SCAN+rVV10.", "zero_point_term_to_add_eV": {"r²SCAN+rVV10": 0.03}}, {"quantity": "reaction energy", "definition": "The energy of the products apart less that of the reactants apart. It's negative where the step releases energy. The surface after was relaxed from this path's end, and may not be in its lowest form.", "eV": {"r²SCAN+rVV10": -1.17, "HSE06-D3(BJ)": -1.27, "rev-vdW-DF2": -1.09, "RPBE": -0.97, "ωB97M-V": -1.11}, "agreement": "The slab's 4 methods with dispersion agree on the sign, and span 0.18 eV, or 15% of r²SCAN+rVV10's value. RPBE, without dispersion, has the same sign as r²SCAN+rVV10.", "zero_point_term_to_add_eV": {"r²SCAN+rVV10": 0.06}}, {"quantity": "reaction energy before anything leaves", "definition": "The energy of the path's end less that of the reactants apart.", "eV": {"r²SCAN+rVV10": -1.32, "HSE06-D3(BJ)": -1.45, "rev-vdW-DF2": -1.22, "RPBE": -0.86, "ωB97M-V": -1.28}, "agreement": "The slab's 4 methods with dispersion agree on the sign, and span 0.23 eV, or 17% of r²SCAN+rVV10's value. RPBE, without dispersion, has the same sign as r²SCAN+rVV10.", "zero_point_term_to_add_eV": {"r²SCAN+rVV10": 0.1}}, {"quantity": "desorption energy of what leaves", "definition": "The energy of the products apart less that of the path's end. It includes the surface's relaxation afterwards, and no barrier to it was searched for.", "eV": {"r²SCAN+rVV10": 0.15, "HSE06-D3(BJ)": 0.18, "rev-vdW-DF2": 0.13, "RPBE": -0.1, "ωB97M-V": 0.17}, "agreement": "The slab's 4 methods with dispersion agree on the sign, and span 0.05 eV, or 33% of r²SCAN+rVV10's value. RPBE, without dispersion, has the opposite sign to r²SCAN+rVV10.", "zero_point_term_to_add_eV": {"r²SCAN+rVV10": -0.04}}], "rate_constants": {"about": "log₁₀ of rates in s⁻¹ over one saddle at one site, by harmonic transition-state theory. Each takes its method's energies, and r²SCAN+rVV10's quantum vibrations of the atoms that the zero-point terms cover, with those under 50 cm⁻¹ raised to that. The spread is that of the methods with dispersion. It isn't the whole error, since tunnelling, other paths, anharmonic motion and the other atoms' entropy are left out. None is given where a barrier is too low for the theory, or from a molecule that the method binds by under 3kT. They haven't been checked against measurements, and aren't rates of growth or etching.", "tables": [{"of": "From the gas over the saddle. It's for a free site and an ideal gas at 1 Torr, and holds while adsorbed molecules mostly desorb again. None is given where they would mostly fill the site.", "rates": [{"celsius": 400, "log10_per_second": {"r²SCAN+rVV10": -1.4, "HSE06-D3(BJ)": -1.1, "rev-vdW-DF2": -2.6, "RPBE": -8.0, "ωB97M-V": -4.2}, "spread_in_decades": 3.1}, {"celsius": 550, "log10_per_second": {"r²SCAN+rVV10": -0.8, "HSE06-D3(BJ)": -0.5, "rev-vdW-DF2": -1.8, "RPBE": -6.2, "ωB97M-V": -3.1}, "spread_in_decades": 2.6}, {"celsius": 700, "log10_per_second": {"r²SCAN+rVV10": -0.3, "HSE06-D3(BJ)": -0.1, "rev-vdW-DF2": -1.2, "RPBE": -4.9, "ωB97M-V": -2.2}, "spread_in_decades": 2.1}]}, {"of": "From the path's start over the saddle. The molecule can desorb instead, so this doesn't rank gases by how readily they react.", "rates": [{"celsius": 400, "log10_per_second": {"r²SCAN+rVV10": 5.9, "HSE06-D3(BJ)": 5.5, "rev-vdW-DF2": 5.8, "RPBE": null, "ωB97M-V": 3.1}, "spread_in_decades": 2.8}, {"celsius": 550, "log10_per_second": {"r²SCAN+rVV10": 7.1, "HSE06-D3(BJ)": 6.8, "rev-vdW-DF2": 7.0, "RPBE": null, "ωB97M-V": 4.8}, "spread_in_decades": 2.3}, {"celsius": 700, "log10_per_second": {"r²SCAN+rVV10": 7.9, "HSE06-D3(BJ)": 7.6, "rev-vdW-DF2": 7.8, "RPBE": null, "ωB97M-V": 6.0}, "spread_in_decades": 1.9}]}]}, "states": {"about": "All of these are r²SCAN+rVV10's, unless a key names another method. An atom's number is its place in the cell, and a bonded neighbour is any atom within about 1.3 times the sum of the covalent radii, which at a saddle can be a mere contact. Energies count from the surface before the step, with any arriving gas far away. An imaginary wavenumber is from DFT's curvature along a direction that the optimiser's model gave, so its size is a lower limit. Stiff vibrations are the harmonic ones above 1300 cm⁻¹, of the atoms around the reacting bonds alone. Bader's charges are left out where their basins were doubtful, and on a slab with covalent bonds between like atoms, where their signs can mislead. Löwdin's are on another scale, and are too positive by the electrons that their orbitals miss, as their mean shows. A slab's gap and edges are those of the whole thin slab at its k-points, surface states and underside included, so they aren't the material's own. Those points omit Γ, so they can overstate even the slab's gap, and serve only to compare states. Where a molecule has no bound empty level, its LUMO is a state of its box. The dipole is the whole cell's, and is positive where its positive end is on top.", "in_order": [{"state": "the surface before the step", "is": "a minimum", "lengths_Å": {"P4–H71": 1.41}, "stiff_vibrations_per_cm": [2400], "bonded_neighbours_Å": {"P4": "H71 1.41, P5 2.24, Ga14 2.42, Ga12 2.42", "H71": "P4 1.41"}, "loewdin_charges_e": {"P4": 0.18, "H71": 0.06, "mean of all atoms": 0.03}, "gap_eV": {"r²SCAN+rVV10": 1.9, "HSE06-D3(BJ)": 2.47}, "band_edges_from_the_vacuum_eV": {"r²SCAN+rVV10": {"highest_filled": -5.06, "lowest_empty": -3.16}, "HSE06-D3(BJ)": {"highest_filled": -5.36, "lowest_empty": -2.89}}, "dipole_e_Å": -0.25}, {"state": "the arriving gas", "is": "a molecule of ZnC₂H₆", "lengths_Å": {"Zn73–C74": 1.91}, "bonded_neighbours_Å": {"Zn73": "C78 1.91, C74 1.91", "C74": "H77 1.09, H75 1.09, H76 1.09, Zn73 1.91"}, "loewdin_charges_e": {"Zn73": 1.16, "C74": -1.02, "mean of all atoms": 0.04}, "homo_lumo_gap_eV": {"r²SCAN+rVV10": 5.88, "HSE06-D3(BJ)": 6.15}}, {"state": "the path's start", "is": "a minimum", "energy_eV": -0.53, "lengths_Å": {"C74–H71": 3.41, "Zn73–C74": 1.93, "P4–H71": 1.42, "Zn73–P4": 3.65}, "bonded_neighbours_Å": {"P4": "H71 1.42, P5 2.24, Ga14 2.42, Ga12 2.43", "H71": "P4 1.42", "Zn73": "C74 1.93, C78 1.95, P6 2.70", "C74": "H75 1.09, H76 1.09, H77 1.09, Zn73 1.93"}, "loewdin_charges_e": {"P4": 0.18, "H71": 0.05, "Zn73": 1.2, "C74": -1.0, "mean of all atoms": 0.03}, "gap_eV": {"r²SCAN+rVV10": 1.9, "HSE06-D3(BJ)": 2.47}, "dipole_e_Å": -0.38, "other_bonds_since_the_reactants": "P6–Zn73 formed"}, {"state": "the saddle", "is": "a saddle", "energy_eV": 0.39, "lengths_Å": {"C74–H71": 1.54, "Zn73–C74": 2.07, "P4–H71": 1.7, "Zn73–P4": 3.3}, "angles_deg": {"Zn73–C74–H71": 66, "P4–H71–C74": 159}, "imaginary_wavenumber_per_cm": 1082, "bonded_neighbours_Å": {"P4": "H71 1.70, P5 2.26, Ga14 2.39, Ga12 2.43", "H71": "P4 1.70", "Zn73": "C78 1.95, C74 2.07, P6 2.39", "C74": "H77 1.09, H75 1.09, H76 1.11, Zn73 2.07"}, "loewdin_charges_e": {"P4": -0.03, "H71": 0.09, "Zn73": 1.31, "C74": -0.89, "mean of all atoms": 0.03}, "gap_eV": {"r²SCAN+rVV10": 1.89, "HSE06-D3(BJ)": 2.46}, "dipole_e_Å": -0.15, "other_bonds_since_the_reactants": "P6–Zn73 formed"}, {"state": "the path's end", "is": "a minimum", "energy_eV": -1.32, "lengths_Å": {"C74–H71": 1.09, "Zn73–C74": 3.38, "P4–H71": 3.74, "Zn73–P4": 2.24}, "bonded_neighbours_Å": {"P4": "Zn73 2.24, P5 2.26, Ga14 2.41, Ga12 2.42", "H71": "C74 1.09", "Zn73": "C78 1.91, P4 2.24", "C74": "H75 1.09, H77 1.09, H76 1.09, H71 1.09"}, "loewdin_charges_e": {"P4": -0.28, "H71": 0.19, "Zn73": 1.14, "C74": -0.66, "mean of all atoms": 0.03}, "gap_eV": {"r²SCAN+rVV10": 1.89, "HSE06-D3(BJ)": 2.46}, "dipole_e_Å": -0.1}, {"state": "the surface after the step", "is": "a minimum", "lengths_Å": {"Zn73–P4": 2.24}, "stiff_vibrations_per_cm": [1446, 1447, 3029, 3115, 3118], "bonded_neighbours_Å": {"P4": "Zn73 2.24, P5 2.27, Ga14 2.41, Ga12 2.41", "Zn73": "C78 1.91, P4 2.24"}, "loewdin_charges_e": {"P4": -0.28, "Zn73": 1.14, "mean of all atoms": 0.03}, "gap_eV": {"r²SCAN+rVV10": 1.88, "HSE06-D3(BJ)": 2.45}, "band_edges_from_the_vacuum_eV": {"r²SCAN+rVV10": {"highest_filled": -4.87, "lowest_empty": -2.98}, "HSE06-D3(BJ)": {"highest_filled": -5.19, "lowest_empty": -2.74}}, "dipole_e_Å": -0.12}, {"state": "the leaving gas", "is": "a molecule of CH₄", "lengths_Å": {"C74–H71": 1.09}, "bonded_neighbours_Å": {"H71": "C74 1.09", "C74": "H75 1.09, H76 1.09, H71 1.09, H77 1.09"}, "loewdin_charges_e": {"H71": 0.21, "C74": -0.65, "mean of all atoms": 0.04}, "homo_lumo_gap_eV": {"r²SCAN+rVV10": 9.73, "HSE06-D3(BJ)": 10.18}}]}, "structures": {"about": "Positions in Å of the reacting groups and the atoms that hold them, with the vacuum along +z. The slab is periodic in its plane, so two bonded atoms may be printed a cell apart. The minima and saddles are r²SCAN+rVV10's.", "the path's start": "P4 6.19 4.75 14.86; P5 4.63 6.33 15.16; P6 9.01 7.40 15.10; Ga12 5.28 2.82 13.72; Ga14 8.12 5.68 13.72; H71 6.51 4.42 16.20; Zn73 8.66 5.88 17.30; C74 7.41 6.94 18.32; H75 7.13 6.46 19.26; H76 7.84 7.92 18.56; H77 6.49 7.11 17.75; C78 9.78 4.44 16.61; H79 10.47 4.82 15.84; H80 10.38 3.96 17.39; H81 9.17 3.66 16.16", "the saddle": "P4 6.25 4.75 15.03; P5 4.63 6.33 15.14; P6 8.97 7.37 15.01; Ga12 5.33 2.87 13.80; Ga14 8.00 5.62 13.66; H71 6.88 5.22 16.54; Zn73 8.78 5.85 16.84; C74 6.98 5.97 17.88; H75 6.70 5.09 18.47; H76 7.58 6.62 18.55; H77 6.10 6.54 17.61; C78 10.31 4.72 17.26; H79 11.24 5.23 17.02; H80 10.32 4.47 18.32; H81 10.28 3.78 16.70", "the path's end": "P4 6.23 4.73 14.90; P5 4.64 6.31 15.16; P6 9.04 7.34 15.13; Ga12 5.29 2.84 13.72; Ga14 8.11 5.68 13.71; H71 5.92 7.08 17.80; Zn73 6.70 4.21 17.04; C74 6.75 7.26 18.49; H75 6.64 6.62 19.36; H76 7.70 7.06 17.99; H77 6.72 8.30 18.80; C78 7.13 3.64 18.81; H79 7.98 4.21 19.19; H80 6.28 3.80 19.48; H81 7.38 2.58 18.82"}, "run_times": ["relaxations with the learned potential PET-MAD and D3(BJ) (72 atoms): 20 s on 8 vCPUs (AMD EPYC).", "search for the step's paths with the learned potential PET-MAD and D3(BJ) (81 atoms): 1,258 s on 16 vCPUs (AMD EPYC).", "r²SCAN+rVV10 relaxation in our DFT code, with the learned potential PET-MAD choosing the steps, 4 runs (72 to 81 atoms): 37 to 85 s each on 16 vCPUs (AMD EPYC).", "r²SCAN+rVV10 single point in our DFT code, with a search for lower electronic states, 7 runs (72 to 81 atoms): 69 to 195 s each on 16 vCPUs (AMD EPYC, Intel Xeon).", "r²SCAN+rVV10 relaxation of a molecule in our DFT code, with the learned potential PET-MAD choosing the steps, 2 runs (5 to 9 atoms): 16 to 55 s each on 8 vCPUs (AMD EPYC, Intel Xeon).", "r²SCAN+rVV10 single point of a molecule in our DFT code, with a search for lower electronic states, 2 runs (5 to 9 atoms): 17 to 71 s each on 8 vCPUs (AMD EPYC, Intel Xeon).", "r²SCAN+rVV10 search for saddles and their ends in our DFT code, with the learned potential PET-MAD choosing the steps (81 atoms): 920 s on 16 vCPUs (Intel Xeon).", "rev-vdW-DF2 single point of a molecule in our DFT code, with a search for lower electronic states, 2 runs (5 to 9 atoms): 33 to 94 s each on 8 vCPUs (Intel Xeon).", "RPBE single point of a molecule in our DFT code, with a search for lower electronic states, 2 runs (5 to 9 atoms): 14 to 56 s each on 8 vCPUs (Intel Xeon).", "HSE06-D3(BJ) single point of a molecule in our DFT code, with a search for lower electronic states, 2 runs (5 to 9 atoms): 22 to 121 s each on 8 vCPUs (Intel Xeon).", "ωB97M-V single point of a molecule in our DFT code, with a search for lower electronic states, 2 runs (5 to 9 atoms): 80 to 247 s each on 8 vCPUs (Intel Xeon).", "rev-vdW-DF2 single point in our DFT code, with a search for lower electronic states (72 atoms): 70 s on 16 vCPUs (Intel Xeon).", "RPBE single point in our DFT code, with a search for lower electronic states (72 atoms): 63 s on 16 vCPUs (Intel Xeon).", "HSE06-D3(BJ) single point in our DFT code, with a search for lower electronic states (72 atoms): 729 s on 16 vCPUs (AMD EPYC).", "ωB97M-V single point in our DFT code, with a search for lower electronic states (72 atoms): 1,182 s on 16 vCPUs (AMD EPYC).", "rev-vdW-DF2 single points on 4 structures in our DFT code, with a search for lower electronic states (81 atoms): 364 s on 16 vCPUs (Intel Xeon).", "RPBE single points on 4 structures in our DFT code, with a search for lower electronic states (81 atoms): 185 s on 16 vCPUs (AMD EPYC).", "HSE06-D3(BJ) single points on 4 structures in our DFT code, with a search for lower electronic states (81 atoms): 2,186 s on 16 vCPUs (Intel Xeon).", "ωB97M-V single points on 4 structures in our DFT code, with a search for lower electronic states (81 atoms): 6,924 s on 16 vCPUs (AMD EPYC).", "r²SCAN+rVV10 force constants by finite differences in our DFT code, 5 runs (72 to 81 atoms): 410 to 2,632 s each on 16 vCPUs (AMD EPYC, Intel Xeon).", "r²SCAN+rVV10 force constants by finite differences in our DFT code, 2 runs (5 to 9 atoms): 188 to 778 s each on 8 vCPUs (Intel Xeon)."]}